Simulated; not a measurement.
{"step": "HCOOH* → COOH* + H*", "face": "W(110)", "about": "Part of a network of reactions for the thermal atomic layer deposition of W on itself. The slab was cut from the crystal at rev-vdW-DF2's lattice (a = 3.172 Å), and is 6.7 Å thick, with its lowest 50% of atoms held. In rev-vdW-DF2's tests of this slab with Cl, CO and an adatom, a finer k-mesh than the energies' moved an energy of adsorption by up to 0.04 eV (2.1%), a wider cell (where the site was the same) by 0.010 eV (0.5%), and more held layers by 0.02 eV (0.8%), where the percentages are of those energies' mean size.", "method": "Plane-wave PAW DFT in our DFT code. rev-vdW-DF2 made the structures and vibrations, from starts that learned potentials proposed, and r²SCAN+rVV10, optB88-vdW and RPBE are single points on those structures. optB88-vdW is close kin to rev-vdW-DF2, so their agreement shows little, and RPBE has no dispersion, so it binds large fragments too weakly. A star marks what is adsorbed. Each fragment is alone in its cell on a clean face, where a film that grows is crowded and rough. Energies are electronic, with no zero-point energy unless they say so. The slab is W64, with its lowest 32 atoms held, in a cell of 1.14 nm² by 22.5 Å, with a dipole correction. Its k-mesh is 3×3 for structures and 3×3 for energies, which are extrapolated from a Gaussian smearing of 0.2 eV. Each energy had a search for lower electronic states. rev-vdW-DF2's also tested for a magnet, and the other methods have spin only where it found one. Wavenumbers are with the slab held still, so by the reduced mass the stretch of a bond to one of its atoms is too low, by up to about half where that atom is much the lighter. Reactants and products are each at their lowest found, and apart, from runs that aren't among those timed here. Free molecules and solids were relaxed in rev-vdW-DF2 too, in cells and meshes of their own, and each method has one cutoff for them and the slab. Atoms count as bonded within 1.22 times the sum of their covalent radii plus 0.1 Å, and hollows of different stacking aren't told apart.", "search": "The learned potential PET-MAD began 18 scans and 40 guesses with the bonds half made, and refined the lowest, which it also tried at 24 other places. Another learned potential climbed from 32 copies of the lowest tops. DFT tried 2 of the lowest paths, and a lower one may exist. Moves between sites and conformers are taken to be faster than the step. One calculator jumped between all these structures, which is the likely cause of any warning on its trajectory's energy.", "known_errors": ["Against 15 barriers of small molecules on Ru, Rh, Ir and NiAl, derived from measurements (three are those of functionals that match molecular beams, one of them RPBE), the mean absolute error was 0.41 eV (46% of the mean size) in rev-vdW-DF2, 0.50 (55%) in r²SCAN+rVV10, 0.35 (39%) in optB88-vdW and 0.16 (18%) in RPBE. On average rev-vdW-DF2 put the 7 from the gas 0.56 eV (77%) too low, the 5 splittings on the surface 0.29 eV (31%) too low and the 3 recombinations 0.28 eV (22%) too high. In rev-vdW-DF2, 29 differences between them of over 0.2 eV (0.87 on average) were 58% off, and 86% had the right sign. So rev-vdW-DF2 missed our pass mark (0.2 eV and 25%, with differences under 50% off and 85% right in sign). RPBE met it. Trends between faces are barely tested. No measured case had a halogen, a precursor or a large ligand, or was on Mo or a silicide.", "A random 162 steps were searched again on PET-MAD alone, about three times as hard and from another seed. In rev-vdW-DF2 its top was over 0.1 eV lower (about 14% of a typical barrier) in 24, and that much higher in 11. Only 10 of the lower ones were converged saddles that lead to the products, and those were at most 0.5 eV lower.", "As a test of the program alone, VASP made r²SCAN+rVV10 single points on the same structures for 1099 steps of smaller fragments without spin. Its barriers differed from our DFT code's by a mean 0.004 eV (0.6% of their mean size), and by at most 0.03."], "outcome": "The top is a saddle that was converged on DFT's forces, with a negative curvature along its mode. DFT relaxations from its two sides gave the structures before and after it. Those could stop at 0.05 eV/Å, so either may be a shelf and no true minimum.", "top_above_the_reactants_eV": {"rev-vdW-DF2": 0.5, "r²SCAN+rVV10": 0.47, "optB88-vdW": 0.59, "RPBE": 0.37, "range": "0.22 eV, 46% of their mean size (0.12 eV without RPBE)"}, "top_above_the_free_molecule_eV": {"rev-vdW-DF2": -1.3, "r²SCAN+rVV10": -1.65, "optB88-vdW": -1.22, "RPBE": -0.41, "range": "1.24 eV, 108% of their mean size (0.43 eV without RPBE)", "signs": "agree"}, "reaction_energy_eV": {"rev-vdW-DF2": -0.42, "r²SCAN+rVV10": -0.53, "optB88-vdW": -0.33, "RPBE": -0.58, "range": "0.25 eV, 54% of their mean size (0.20 eV without RPBE)", "signs": "agree"}, "rates": {"about": "By transition-state theory, at kT/h over the highest in free energy of the top and the two sides, with no tunnelling, diffusion or count of equivalent paths. Where two fragments meet, a constant is per site, and is to be multiplied by both coverages. The adsorbate's atoms vibrate harmonically on a rigid slab, with imaginary modes and those under 50 cm⁻¹ raised to that, which understates the entropy of what is loosely bound.", "°C": [200, 300, 400], "forward": {"rev-vdW-DF2_zero_point_change_to_the_top_eV": -0.15, "rev-vdW-DF2_prefactor_over_the_top_at_300_°C_per_s": "2.6e+13", "log10_rate_constant_per_s": {"rev-vdW-DF2": [9.6, 10.3, 10.9], "r²SCAN+rVV10": [10.0, 10.7, 11.1], "optB88-vdW": [8.6, 9.5, 10.2], "RPBE": [11.0, 11.5, 11.9], "range": [2.4, 2.0, 1.7], "range_without_RPBE": [1.4, 1.2, 0.9]}}, "backward": {"rev-vdW-DF2_zero_point_change_to_the_top_eV": -0.02, "rev-vdW-DF2_prefactor_over_the_top_at_300_°C_per_s": "7.7e+12", "log10_rate_constant_per_s": {"rev-vdW-DF2": [3.3, 5.0, 6.2], "r²SCAN+rVV10": [2.4, 4.3, 5.6], "optB88-vdW": [3.2, 5.0, 6.2], "RPBE": [3.0, 4.8, 6.0], "range": [0.9, 0.7, 0.6], "range_without_RPBE": [0.9, 0.7, 0.6]}}, "from_the_gas": {"about": "Of an ideal gas that is trapped at every collision, and then either leaves or takes this step, on 15 sites a nm².", "collisions_per_site_and_s_at_10_Pa": [12000.0, 11000.0, 10000.0], "log10_chance_per_collision": {"rev-vdW-DF2": [0.0, 0.0, 0.0], "r²SCAN+rVV10": [0.0, 0.0, 0.0], "optB88-vdW": [0.0, 0.0, 0.0], "RPBE": [0.0, -0.3, -0.6], "range": [0.0, 0.3, 0.6], "range_without_RPBE": [0.0, 0.0, 0.0]}}}, "in_rev-vdW-DF2": {"apart": {"HCOOH*": "O to 2 W; C to 1 W; O to 1 W", "H*": "H to 3 W", "COOH*": "O to 2 W; C to 2 W"}, "along_the_path": {"before": {"eV_against_the_top_on_the_structures_mesh": -0.5, "parting_C2–H3_Å": 1.1, "bonded": "O to 2 W; C to 1 W; O to 1 W"}, "top": {"eV_against_the_top_on_the_structures_mesh": 0.0, "parting_C2–H3_Å": 1.41, "bonded": "O to 2 W; C to 2 W; H to 1 W"}, "after": {"eV_against_the_top_on_the_structures_mesh": -0.85, "parting_C2–H3_Å": 2.72, "bonded": "O to 2 W; C to 3 W; H to 2 W"}}, "at_the_top": {"bonds_to_the_slab_Å": {"O1–W(s)": [2.19, 2.23], "C2–W(s)": [2.15, 2.61], "H3–W(s)": [1.84]}, "own_bonds_Å": {"O1–C2": 1.38, "C2–O4": 1.36, "O4–H5": 0.98}, "bader_charge_e": -1.0, "bader_charges_e": {"O1": -1.11, "C2": 0.71, "H3": -0.1, "O4": -1.07, "H5": 0.57}, "work_function_eV": {"clean": 5.02, "with_it": 4.62}, "d_band_centre_of_the_bonded_atoms_when_clean_eV": 0.0, "largest_move_of_a_slab_atom_Å": 0.09, "wavenumbers_cm-1": "506i 97 156 226 262 353 379 488 632 834 936 1120 1278 1713 3551", "structure_Å": "O1 0.00 0.00 1.72; C2 1.38 0.14 1.73; H3 1.54 1.54 1.78; O4 1.96 -0.35 2.86; H5 1.24 -0.70 3.44; W(s) -0.84 1.23 0.06; W(s) 0.12 -1.38 0.03; W(s) 2.03 1.28 0.03"}}, "notes": ["No barrier was sought between the gas and its adsorbed state."], "run_times": ["a search for a fragment's poses with the learned potential PET-MAD (69 atoms): 514 s on 16 vCPUs (Intel Xeon).", "a search for a step's saddles with the learned potential PET-MAD (69 atoms): 1,056 s on 16 vCPUs (Intel Xeon).", "rev-vdW-DF2 search for a saddle and its ends in our DFT code, with the learned potential PET-MAD choosing the steps (69 atoms): 2,051 s on 16 vCPUs (AMD EPYC).", "rev-vdW-DF2 relaxation of a slab in our DFT code (64 atoms): 78 s on 16 vCPUs (Intel Xeon).", "rev-vdW-DF2 single point on a slab in our DFT code, with a search for lower electronic states, 3 runs (64 to 69 atoms): 35 to 452 s each on 16 vCPUs (AMD EPYC).", "r²SCAN+rVV10 single point on a slab in our DFT code, with a search for lower electronic states, 2 runs (64 to 69 atoms): 196 to 483 s each on 16 vCPUs (Intel Xeon).", "optB88-vdW single point on a slab in our DFT code, with a search for lower electronic states, 2 runs (64 to 69 atoms): 75 to 122 s each on 16 vCPUs (AMD EPYC, Intel Xeon).", "RPBE single point on a slab in our DFT code, with a search for lower electronic states, 2 runs (64 to 69 atoms): 36 to 126 s each on 16 vCPUs (AMD EPYC, Intel Xeon).", "searches for saddles and their ends with a learned potential, and not DFT (69 atoms): 25 s on one shared H100.", "rev-vdW-DF2 force constants of an adsorbate by finite differences in our DFT code (69 atoms): 787 s on 16 vCPUs (AMD EPYC)."]}